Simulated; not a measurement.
{"material": "amorphous Si₅₂Sr₃₅Al₁₃ oxide", "nominal_atomic_percent": {"Al": 5.03, "O": 61.32, "Si": 20.12, "Sr": 13.54}, "how_its_cells_were_made": "The learned potential PET-MAD-S 1.6 cooled 6 melts of about 100 atoms (starting temperature 3900 to 4400 K) at 87 to 96 K/ps, with its pressure corrected to DFT's, to 45% of their starting temperature, and then to 300 K in a few ps. VASP, in r²SCAN+rVV10 without spin, then relaxed each glass's atoms and volume at 0 K. Springs kept the hot anions from pairing. So fast a quench leaves more disorder than a real glass has, and the composition may really crystallise or unmix.", "cell": "Number 6 of 6. One cell's values scatter about the glass's.", "atoms_in_the_cell": {"Al": 4, "O": 60, "Si": 20, "Sr": 14}, "structure": {"method": "A learned potential's quench, last relaxed in r²SCAN+rVV10 by our DFT code.", "cubic_cell_side_angstrom": 11.473, "positions_angstrom": {"Al": [[4.17, 0.62, 4.05], [0.02, 6.98, 1.67], [7.93, 10.42, 9.95], [7.65, 7.11, 2.45]], "O": [[6.91, 8.6, 6.21], [11.37, 10.92, 3.31], [4.12, 2.41, 3.9], [5.21, 1.59, 0.87], [7.05, 11.32, 6.45], [10.85, 8.0, 5.79], [8.64, 8.47, 2.05], [3.2, 3.21, 0.55], [1.26, 10.88, 10.21], [3.94, 8.76, 2.07], [8.14, 5.29, 8.64], [6.13, 7.28, 1.65], [10.57, 7.82, 0.4], [7.02, 9.87, 8.56], [2.31, 6.11, 9.8], [5.8, 0.16, 4.12], [1.21, 10.06, 1.26], [2.15, 8.43, 10.88], [10.86, 5.42, 2.27], [5.03, 7.23, 5.07], [0.82, 3.85, 7.24], [3.46, 11.15, 2.77], [9.9, 3.88, 0.43], [6.82, 5.91, 6.46], [2.37, 6.97, 4.89], [3.66, 2.61, 6.51], [0.17, 7.87, 3.11], [9.64, 7.36, 8.1], [8.31, 5.79, 1.51], [3.99, 6.24, 2.9], [5.8, 10.62, 1.43], [5.82, 4.13, 0.65], [9.78, 5.2, 6.47], [11.45, 9.19, 8.09], [8.93, 3.7, 2.95], [11.45, 1.13, 1.21], [7.56, 7.06, 4.18], [3.29, 0.16, 5.49], [5.54, 5.61, 8.82], [1.38, 1.36, 6.78], [9.22, 11.43, 9.49], [10.79, 5.17, 8.93], [1.77, 3.32, 4.89], [7.55, 1.96, 4.84], [3.57, 0.64, 8.21], [10.83, 2.38, 5.41], [3.99, 4.81, 5.09], [10.34, 2.54, 8.56], [9.15, 9.71, 6.87], [8.37, 9.03, 10.94], [4.74, 2.74, 10.01], [10.08, 10.39, 1.0], [7.71, 1.19, 1.53], [8.42, 11.07, 4.22], [3.48, 10.57, 0.17], [1.44, 6.35, 0.79], [4.06, 6.78, 0.3], [1.13, 3.26, 9.8], [6.83, 0.17, 10.71], [6.58, 3.46, 7.56]], "Si": [[7.52, 9.85, 7.04], [0.0, 3.65, 8.71], [4.55, 7.26, 1.78], [11.44, 11.06, 1.7], [1.97, 9.98, 11.3], [9.56, 5.73, 7.94], [6.6, 7.18, 5.49], [7.2, 0.38, 4.85], [2.55, 6.84, 11.17], [6.46, 0.52, 0.79], [4.23, 10.33, 1.62], [6.66, 5.03, 7.85], [10.32, 8.57, 7.17], [4.75, 3.05, 0.15], [0.75, 2.71, 6.05], [3.42, 3.31, 5.03], [9.46, 4.64, 1.78], [3.78, 6.35, 4.53], [3.02, 1.07, 6.79], [9.4, 8.93, 0.7]], "Sr": [[1.84, 9.31, 3.9], [5.95, 1.24, 8.5], [9.74, 1.45, 3.4], [9.71, 9.19, 4.07], [0.92, 3.79, 0.79], [6.71, 5.99, 10.95], [3.46, 4.4, 8.63], [9.43, 1.63, 11.17], [8.79, 3.0, 6.56], [11.22, 0.04, 8.38], [6.57, 3.08, 2.83], [0.14, 7.44, 9.68], [0.07, 5.97, 4.8], [2.68, 1.34, 10.41]]}}, "density": {"method": "The volume that VASP's r²SCAN+rVV10 gave after the learned potential's quench.", "known_error": "It was 4% from the measured density (root mean square) in 45 oxide glasses and dense films.", "g_per_cm3": 3.14}, "thermal_conductivity": {"method": "Calculated by the harmonic theory of Allen and Feldman, in r²SCAN+rVV10 without spin, by our plane-wave PAW DFT code. That relaxed the cell's atoms again at its volume, to 0.003 eV/Å, and found its force constants by perturbation theory, at 500 eV and Γ. They were interpolated to 4×4×4 wavevectors, with the long-ranged forces of the Born charges. A mode's diffusivity sums its couplings to the others by the heat flux, and we gave that sum's delta function a Gaussian's standard deviation of 1.3 meV, which is four spacings of the lower half of the modes. The modes have Bose–Einstein statistics, and the structure is frozen at every temperature. Anharmonicity, the long free paths of sound waves, any electrons' heat and a film's interfaces are left out.", "known_error": "It usually reads low, and it failed its check on films. For about 55 bulk oxide glasses at room temperature, it gave a median 0.8 of the measured value, and 0.65 to 1.1 for eight in ten. About a quarter of those were measured as diffusivities, which we multiplied by our own heat capacities. For 19 oxide and nitride films the median was 0.8 too, but that range was 0.5 to 1.6, and it predicted the changes between one laboratory's films no better than assuming none. In–Zn and In–Ga–Zn oxides read 0.45 to 0.75, and no oxide of Hf or Zr could be checked. Other temperatures are nearly unchecked, and the cold values can be much lower still, as Si₃N₄'s was at 100 K.", "at_300_k_w_per_m_k": 0.601, "along_x_y_and_z_at_300_k_w_per_m_k": [0.65, 0.591, 0.563], "by_temperature_w_per_m_k": {"100 K": 0.358, "150 K": 0.455, "200 K": 0.52, "250 K": 0.566, "300 K": 0.601, "400 K": 0.65, "500 K": 0.681, "600 K": 0.701}}, "dielectric_response": {"method": "Perturbation theory in r²SCAN+rVV10 by our DFT code, on a shifted 2×2×2 mesh, with the ions' part from the harmonic modes at Γ. One soft mode can dominate that part in a cell.", "known_error": "These weren't themselves checked against measurements. In 356 oxide cells both constants were a median 2% above those of a method in VASP, whose static constant erred by about 25% against measured oxides. That one was 1.6 to 1.8 times too high for five of nine films with much La or Zr, and only 0.4 to 0.6 of the four highest measured constants, those of Nb₂O₅, SrTa₂O₆, LaLuO₃ and a bismuth borate.", "electronic_dielectric_constant": 2.48, "static_dielectric_constant": 8.27, "mean_born_charges_e": {"Al": 2.58, "O": -1.74, "Si": 3.04, "Sr": 2.38}}, "run_times": ["r²SCAN+rVV10 relaxation, perturbation theory with a field and Allen–Feldman sums in our DFT code (98 atoms): 432 s on 16 vCPUs (AMD EPYC)."]}